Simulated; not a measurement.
{"formula": "CaFeOSe", "space_group": "Pnma", "property": "surface energy and band edges", "of": {"face": "(0 0 1)", "termination": "Ca, with Se at 0.20 Å beneath it as cut"}, "method": {"name": "r²SCAN on a slab, with HSE06 for the band edges that are marked so", "program": "dft", "known_error": "Magnets with a gap are untested, and on ten faces of other crystals ionisation energies were on average 0.8 eV too low in r²SCAN and 0.4 eV off in HSE06, and up to 1.7 and 1.1 too low."}, "notes": ["The slab was started in the crystal's magnetic order, and no other was tried at the face.", "The band edges are the crystal's own, and leave out the face's states in the gap.", "The moments are sizes, for each element's outermost atoms, however deep those lie. Each is within a sphere whose radius is about 0.4 of its atom's shortest bond, so a change in that bond at the face changes the value by that alone.", "The cut breaks 17.3 Ca–Se (3.04 Å) bonds per nm², for the two new faces together.", "The slab's atoms weren't shaken in DFT, so any distortion that orders the orbitals at the face may have been missed. In our tests with a U on six faces whose ions have a choice of orbitals, shaking lowered two surface energies, by 12 and 23%.", "The slab is bare and stoichiometric. A learned potential (PET-OMat) chose its cut and starting positions, from which r²SCAN relaxed it, with its middle held. A reconstruction may have been missed.", "The remaining notes are on the crystal's structure and ground state.", "r²SCAN can choose the wrong magnetic order, or give one to a crystal that really has none.", "r²SCAN puts the magnetic metals Cr, Fe and Co too low in energy beside many of their compounds, so this crystal's energy above the hull may be too high."], "caution": "The crystal's structure or ground state is in some doubt; see the notes after the results.", "structure": {"cell": {"a": 5.897, "b": 3.91, "c": 13.034}, "sites": [["Ca", "4c", 0.2467, 0.25, 0.0818], ["Fe", "4c", 0.1137, 0.25, 0.7928], ["O", "4c", 0.2995, 0.25, 0.6751], ["Se", "4c", 0.2432, 0.25, 0.4029]], "relaxed_in": "r²SCAN", "starting_structure": "a calculated one from the Materials Project", "slab": {"atoms": 32, "thickness_A": 26.1, "surface_cell": {"a": 3.91, "b": 5.9, "gamma": 90.0}}}, "values": {"surface_energy_J_per_m2": 0.7, "ionisation_energy_eV": 3.41, "electron_affinity_eV": 2.06, "ionisation_energy_hse06_eV": 4.6, "electron_affinity_hse06_eV": 1.55, "gap_at_face_eV": 1.05, "filled_surface_states_above_valence_top_eV": 0.3, "tensile_surface_stress_averaged_over_directions_N_per_m": 0.2, "outer_atoms_move_out_from_slab_middle_A": {"Ca": -0.27}, "moment_within_spheres_of_topmost_atoms_μB": {"Fe": 3.05}, "their_moment_within_spheres_in_the_crystal_μB": {"Fe": 3.03}}, "ground_state": {"method": "r²SCAN", "program": "dft", "energy_above_hull_meV_per_atom": 45, "magnetic_order": "antiferromagnetic"}, "notes_on_the_results": {"notes": ["The remaining notes are on the crystal's structure and ground state.", "Without a U, the gap in r²SCAN of a compound with moments on an open d shell can be several times too narrow."]}, "run_times": {"this_property": ["The learned potential PET-OMat, first guess at the structure, which DFT may not use (16 atoms): 14 s on 4 vCPUs (AMD EPYC).", "The learned potential PET-OMat, screening and relaxations of candidate slabs, 3 runs (at most 96 atoms): from 39 s (1 face) to 7.0 min (12 faces) on 16 vCPUs (AMD EPYC), summing to 8.7 min.", "r²SCAN relaxation in a fixed cell, 9 runs (spin-polarised, cell with vacuum): from 22 s (16 atoms, 15 k-points, 6 steps) to 3.3 min (96 atoms, 3 k-points, 6 steps) on 16 vCPUs, summing to 16 min.", "r²SCAN single point, 14 runs (spin-polarised): from 16 s (16 atoms, 40 k-points, cell with vacuum) to 3.9 min (48 atoms, 70 k-points, cell with vacuum) on 16 vCPUs, summing to 19 min.", "r²SCAN single point, 2 runs (16 atoms, spin-polarised): 22 s (15 k-points, cell with vacuum) and 45 s (72 k-points) on 4 vCPUs (AMD EPYC).", "r²SCAN single point with band energies, 4 runs (spin-polarised, cell with vacuum): from 2.3 min (32 atoms, 40 k-points, bands at 33 k-points) to 13 min (96 atoms, 8 k-points, bands at 18 k-points) on 16 vCPUs (AMD EPYC), summing to 23 min.", "r²SCAN single point with band energies (16 atoms, 24 k-points, bands at 1 k-point, spin-polarised): 21 s on 4 vCPUs (AMD EPYC).", "HSE06 single point with band energies (16 atoms, 24 k-points, bands at 2 k-points, spin-polarised): 69 s on 16 vCPUs (AMD EPYC).", "HSE06 single point, 4 runs (spin-polarised, cell with vacuum): from 75 s (16 atoms, 15 k-points) to 7.7 min (64 atoms, 3 k-points) on 16 vCPUs (AMD EPYC), summing to 20 min.", "Together these used 24 vCPU-hours.", "These runs were for 4 cuts of its faces together."]}}